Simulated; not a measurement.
{"formula": "K2Hg3Si2S8", "space_group": "C2", "property": "refractive index and optical absorption", "method": {"name": "r²SCAN+rVV10 by independent particles, moved to HSE06's gap, without excitons, local fields, phonons or spin–orbit coupling", "program": "dft", "known_error": "In our tests on 54 crystals with direct gaps over 1.2 eV, it missed the refractive index measured below the gap by 3% on average, while Abbe numbers were about a quarter too high, and absorption near the edge was often only half the measured."}, "notes": ["If p, d or f levels of Hg form a band edge, spin–orbit coupling mixes them, which can brighten a weak or forbidden transition, though not one that parity forbids, and can shrink the spread between polarisations.", "The onsets share the error of HSE06's gap. In our tests on 150 semiconductors to which it gave 1 to 4 eV, HSE06 missed the measured gap by 0.3 eV on average, and was up to about 1 eV too narrow in ionic ones.", "Coordinates of k are in the reciprocal axes of the conventional cell.", "The remaining notes are on the crystal's structure and ground state.", "The gap in r²SCAN+rVV10 is typically 20 to 30% too narrow, by our tests."], "caution": "Some of these results are doubtful; see the notes after them.", "values": {"refractive_index_at_long_wavelengths": 2.26, "electronic_permittivity": 5.12, "refractive_index_at_589_nm": 2.38, "refractive_index_at_589_nm_by_polarisation": {"along b": 2.21, "at 38° from a": 2.4, "at 42° from c": 2.51}, "birefringence_at_long_wavelengths": 0.263, "birefringence_at_589_nm": 0.297, "abbe_number": null, "onset_of_direct_absorption_at_1_per_μm_eV": 3.34, "onset_above_band_gap_eV": 0.91, "onset_of_direct_absorption_at_10_per_μm_eV": 3.59, "direct_absorption_at_589_nm_per_μm": 0, "efficiency_of_an_ideal_solar_cell_0.5_μm_thick_by_direct_absorption_percent": 1.5}, "structure": {"cell": {"a": 9.61, "b": 8.132, "c": 9.58, "beta": 93.98}, "sites": [["K", "4c", 0.2235, 0, 0.7355], ["Hg", "2a", 0, 0.321, 0], ["Hg", "2a", 0, 0.8077, 0], ["Hg", "2b", 0, 0.6363, 0.5], ["Si", "4c", 0.2345, 0.4961, 0.7674], ["S", "4c", 0.0457, 0.3551, 0.7538], ["S", "4c", 0.0817, 0.8475, 0.2431], ["S", "4c", 0.2391, 0.6363, 0.5765], ["S", "4c", 0.2507, 0.1384, 0.0506]], "relaxed_in": "r²SCAN+rVV10", "starting_structure": "a calculated one from the Open Quantum Materials Database"}, "ground_state": {"method": "r²SCAN+rVV10", "program": "dft", "energy_above_hull_meV_per_atom": 0, "magnetic_order": "none"}, "notes_on_the_results": {"notes": ["Every transition is moved up by 0.68 eV, which makes the least direct gap 3.08 eV, as in HSE06. The band gap in HSE06 is 2.43 eV, and without phonons nothing is absorbed between the two.", "The transition across r²SCAN+rVV10's least direct gap, at the zone-boundary point k = (1, 0, 0), is weak: its Kane energy 2|p|²/m is 0.01 eV, as a mean over polarisations. The first transition at that point whose mean Kane energy is 1 eV or more lies 1.46 eV higher.", "Some polarisation reaches 1 per μm at 3.30 eV, and at 3.44 eV all of them do, a spread of 0.14 eV. The first polarisation lies along b and the last at 34° from c, 90° apart.", "Up to 10 eV, the mean ε₂, smoothed by 0.1 eV, has peaks of 7.1 at 6.4 eV and 5.9 at 8.3 eV.", "The mean index rises by 0.0976 from 656 to 486 nm, for an Abbe number of 14.1, which doesn't count, since with phonons the crystal would absorb some of that light across its indirect gap.", "Sunlight (AM1.5G) offers 7.1 mA/cm² above the band gap of 2.43 eV, of which a film 500 nm thick on a mirror, with no reflection at its front, absorbs 0.8 by direct transitions. With only the radiative loss of a perfect absorber with that gap, a film's efficiency would be 1.5%. With so indirect a gap a real film also absorbs with a phonon's help, as silicon does, and could be far more efficient."]}, "run_times": {"this_property": ["HSE06 single point with band energies (15 atoms, 30 k-points, bands at 3 k-points): 22 s on 16 vCPUs (AMD EPYC).", "r²SCAN+rVV10 single point with independent-particle optics (15 atoms, 48 k-points, 24-point k-mesh for the optics, 136 bands, k·p interpolation between the k-points): 2.1 min on 4 vCPUs (Intel Xeon).", "r²SCAN+rVV10 single point with independent-particle optics (15 atoms, 48 k-points, 1 k-point for the optics, 27 empty bands): 84 s on 4 vCPUs (Intel Xeon).", "Together these used 20 vCPU-minutes."]}}